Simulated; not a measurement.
{"series": "Responses to fields and strains: ZrO2 with 2 Ca on cation sites and 2 anion vacancies, in a cell of 32 formula units, as a (111) film", "what_changes": "the strain", "about": "These values are gathered from the members' own records, and the series may have further members that aren't given here. A pair of members is compared in the methods that have both. The methods disagree on it if two put it in opposite orders, each by more than any stated margin, and it's otherwise too close to tell if one is within that margin. Signs are counted likewise. A percentage is null where the mean size is within the margin. Agreement between methods doesn't show that they're right.", "quantities": [{"quantity": "the tetragonal phase's static permittivity normal to the film, with its fourfold axis at about 55° to the film's normal", "methods_and_checks": ["DFT, for one domain at 0 K, from structures that the learned potential PET-MAD proposed. Each functional has its own relaxations. Against measurements, the static permittivity of stress-free cells in r²SCAN+rVV10 had errors of −31 to +145% (8 values) in HfO2 and its alloys and −11 to +27% (6 values) in ZrO2 and its alloys."], "members": [{"member": "-2%", "note": "In every method the tetragonal cell has distorted with the cell's own period, and only 58% of the Hf and Zr that could have eight bonds keep them. That can halve its permittivity.", "r²SCAN+rVV10": 37.2, "r²SCAN": 40.0, "PBEsol": 40.8}, {"member": "0%", "note": "In r²SCAN the tetragonal cell has distorted with the cell's own period, and only 62% of the Hf and Zr that could have eight bonds keep them. That can halve its permittivity. The other methods are in a less distorted form.", "r²SCAN+rVV10": 37.4, "r²SCAN": 38.7, "PBEsol": 39.7}, {"member": "2%", "note": "In every method the tetragonal cell has distorted with the cell's own period, and only 36 to 40% of the Hf and Zr that could have eight bonds keep them. That can halve its permittivity.", "r²SCAN+rVV10": 26.3, "r²SCAN": 27.1, "PBEsol": 27.8}], "agreement": {"margin": 0.4, "all methods": {"on_each_member's_sign": {"agree": 3, "disagree": 0}, "on_each_pair's_order": {"agree": 2, "disagree": 0, "too_close_to_tell": 1}}, "r²SCAN against r²SCAN+rVV10": {"on_each_member's_sign": {"agree": 3, "disagree": 0}, "on_each_pair's_order": {"agree": 2, "disagree": 0, "too_close_to_tell": 1}, "mean_difference": 1.63, "mean_absolute_difference_as_percent_of_the_mean_size": 4.9, "mean_absolute_difference_in_changes_between_members_as_percent_of_their_mean_size": 18.0}, "PBEsol against r²SCAN+rVV10": {"on_each_member's_sign": {"agree": 3, "disagree": 0}, "on_each_pair's_order": {"agree": 2, "disagree": 0, "too_close_to_tell": 1}, "mean_difference": 2.47, "mean_absolute_difference_as_percent_of_the_mean_size": 7.3, "mean_absolute_difference_in_changes_between_members_as_percent_of_their_mean_size": 18.9}}}]}